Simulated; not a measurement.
{"formula": "PbEuI4", "space_group": "P2/m", "property": "effective masses", "method": {"name": "r²SCAN+rVV10 without spin–orbit coupling or phonons, as the bare bands' conductivity masses, averaged over each edge's carriers at 300 K", "program": "The DFT code and BoltzTraP2 26.3.1", "known_error": "We have no test on magnets or on bands as narrow as its holes', whose masses depend strongly on the functional, and whose real carriers often hop as small polarons."}, "notes": ["The layers lie in the bc plane.", "A carrier's mass is the harmonic mean over directions.", "The distance to the next band is the least at one k-point, among the states within 0.1 eV of the edge.", "A density-of-states mass is that of one band with both spins which would hold as many carriers.", "The moments are held in their order, which a real crystal may have lost at 300 K. Another order, even of nearly the same energy, can halve or double a heavy mass.", "Values are capped at 50 mₑ. A heavier mass is only rough, and the interpolation's noise can make it far too light.", "r²SCAN+rVV10 puts europium's filled 4f states too high, so the holes here may be theirs where a real crystal's aren't.", "The remaining notes are on the crystal's structure and ground state.", "r²SCAN can make the volume of a compound of divalent Eu 5% too small.", "r²SCAN puts europium's filled 4f states too high, so the real gap may be much wider than r²SCAN's.", "The ground state's two gaps alone don't show whether spin–orbit coupling has inverted the bands.", "With spin–orbit coupling a gap in r²SCAN+rVV10 is usually too narrow, unless the bands are inverted, so it needn't be nearer the real one than the gap without.", "r²SCAN+rVV10 can choose the wrong magnetic order, or give one to a crystal that really has none."], "caution": "Some of these results are doubtful; see the notes after them.", "structure": {"cell": {"a": 7.001, "b": 4.602, "c": 8.003, "beta": 90.16}, "sites": [["Pb", "1a", 0, 0, 0], ["Eu", "1f", 0, 0.5, 0.5], ["I", "2m", 0.2628, 0, 0.3336], ["I", "2n", 0.2631, 0.5, 0.833]], "relaxed_in": "r²SCAN+rVV10", "starting_structure": "a calculated one from the Alexandria database"}, "values": {"electron_mass_mₑ": 0.6, "electron_masses_by_direction_mₑ": {"along b": 0.27, "along c": 0.97, "along a": 3.8}, "electron_mass_within_layers_mₑ": 0.42, "electron_density_of_states_mass_mₑ": 0.93, "effective_density_of_conduction_states_at_300_K_per_cm3": 2.2e+19, "conduction_bottom_at": "Γ", "distance_to_the_next_conduction_band_of_its_spin_eV": 0.43, "distance_to_the_conduction_bottom_of_the_other_spin_eV": 0.03, "hole_mass_mₑ": 30, "hole_masses_by_direction_mₑ": {"along b": 10, "at 20° from the normal to the ab plane": "over 50", "at 20° from a": "over 50"}, "hole_mass_within_layers_mₑ": 20, "hole_density_of_states_mass_mₑ": 17, "effective_density_of_valence_states_at_300_K_per_cm3": 1.8e+21, "valence_top_at": "Γ", "distance_to_the_next_valence_band_of_its_spin_eV": 0.0, "distance_to_the_valence_top_of_the_other_spin_eV": 2.38}, "ground_state": {"method": "r²SCAN+rVV10", "program": "dft", "energy_above_hull_meV_per_atom": 4, "magnetic_order": "ferromagnetic", "kind_of_order_is_decided_in_this_method": false}, "notes_on_the_results": {"notes": ["Spin–orbit coupling, which is left out, takes much of r²SCAN+rVV10's gap, so the real masses may be far from these, and even several times lighter.", "Holes, whose edge lies at Γ: 10.4 mₑ along b, 510 at 20° from the normal to the ab plane and 970 at 20° from a, with a harmonic mean of 30.2. Within the layers the mass runs from 10.4 mₑ along b to 530 along c, with a harmonic mean of 20.4, or 17.2 with the heavier counted as 50. Their density-of-states mass, that of one band with both spins which would hold as many carriers as all their valleys do, is 17.1 mₑ. At the edge's own wavevector, the next band of its spin lies 0.03 eV lower. Among the states within 0.1 eV of the edge, that vertical distance falls to zero. The other spin's edge lies about 2.38 eV lower.", "The gap of these bands, 0.86 eV, is well under HSE06's, 2.69, so a light band's mass is probably too light.", "The remaining notes are on the crystal's structure and ground state.", "The magnetic order is undecided, since the lowest states are too close to rank with confidence."]}, "run_times": {"this_property": ["r²SCAN+rVV10 single point with band energies, 7 runs (6 atoms, 168 k-points, spin-polarised): from 19 s (bands at 2 k-points) to 34 s (bands at 320 k-points) on 16 vCPUs (Intel Xeon), summing to 3.0 min.", "BoltzTraP2, band interpolation and Boltzmann transport (6 atoms, 9 bands, 679 irreducible k-points): 27 s on 4 vCPUs (AMD EPYC).", "Together these used 51 vCPU-minutes."]}}